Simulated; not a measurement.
{"material": "NbZn₃ on AlN(0001)", "family": "contacts to nitride semiconductors", "design": {"semiconductor": "AlN", "face": "(0001)", "contact": "NbZn3"}, "name": "NbZn₃ on AlN(0001)", "semiconductor": "AlN", "semiconductor_face": "(0001)", "contact": "NbZn3", "contact_structure": "relaxed from COD 2310977", "contact_space_group": "Pm-3m", "spin": "none, so any magnetic order is left out", "terminating_element": null, "segregated_element": null, "method": "Periodic cells of alternating semiconductor and contact, each with two interfaces and its own orientation of the contact, which takes the strain. The learned potential PET-MAD chose each cell's endings and arrangement. Our DFT code then relaxed all but the semiconductor's middle in r²SCAN (PAW, 480 eV). A barrier joins r²SCAN's Fermi level to the bulk's HSE06 band edges through the electrostatic potential in that middle, with spin–orbit coupling in the valence edge. It is the named face's, and the interface energy is the mean of that face's and the opposite one's. The interface energy is against the bulk semiconductor and the strained contact, whose strain energy is the learned potential's, at the chemical potentials given, which are in the middle of any range that is left free, and against the pure element for any added atoms. That with no reservoir has each cell at the potentials that favour it least, of those that the two crystals allow. A relaxation has settled once its forces are under 0.12 eV/Å and the next step promises under 0.03 eV, or once they are under 0.35 eV/Å and two steps have gained under 0.03 eV.", "check_against_measurements": {"summary": "This method failed its comparison with measurements on such contacts. Against published electron barriers of 13 contacts on GaN and AlN, it was 1.16 eV off (root mean square), though studies of n-type and p-type layers differ by more than that among themselves. Within one study, the difference between two contacts was 1.00 eV off, which is worse than the 0.42 eV of predicting none. AlGaN₂, BN, most compounds and interface energies are unchecked. That comparison came before the search was made to favour stoichiometric faces, and a rerun of most of its cases was still worse than predicting none. The calculated gaps of GaN and AlN are 3.15 and 5.61 eV, against a measured 3.43 (Liu et al., MRS Proceedings) and 6.02 (Physical Review B 82, 075208, 2010). So these values are this method's, and aren't known to be a real contact's.", "properties": {}}, "notes": ["on this polar face the barrier is rough, as the potential's slope in the semiconductor's middle is followed in a straight line to the face", "every interface is clean and at 0 K; the search lets the outer 3 to 4 Å of each crystal mix, which for a reactive metal can take up most or all of the contact, as that may be only 11 Å thick", "the search is short and can miss the lowest arrangement, and the barriers have no image lowering or band bending", "the k-mesh is shifted to leave out the zone's centre, so states at a band's very edge aren't sampled; a negative barrier means that the Fermi level lies in the band, and its size is rough", "VASP supplied the band edges' small steps from the k-mesh to the true extrema, and the spin–orbit shift", "in choosing the cells, any more or less N than a stoichiometric face has was priced at whichever end of the semiconductor's range of chemical potentials favours it least", "the search could add or remove outer atoms, so the element that meets the contact needn't be the one that usually ends this face"], "electron_barrier_eV": 2.32, "hole_barrier_eV": 3.29, "hse06_band_gap_eV": 5.61, "interface_energy_J_per_m2": 1.93, "interface_energy_with_no_reservoir_J_per_m2": 2.02, "values_are": "means over the cells", "cells_without_a_result": 0, "barrier_standard_error_eV": 0.28, "barrier_standard_error_is": "from these cells' scatter", "chemical_potentials_against_the_elements_eV": {"Al": -1.63, "N": -1.63, "Nb": -0.41, "Zn": -0.14}, "cells": [{"contact_face": "(111)", "contact_strains_percent": [-2.5, -2.5], "area_angstrom2": 25.1, "formula": "Al27N27Nb5Zn18", "electron_barrier_eV": 2.6, "hole_barrier_eV": 3.0, "interface_energy_J_per_m2": 1.66, "rough_electron_barrier_at_the_opposite_face_eV": 3.18, "k_mesh": [6, 6, 1], "largest_force_eV_per_angstrom": 0.011, "relaxation_settled": true, "thickest_mixed_layer_angstrom": 0.0, "contact_atoms": 23, "contact_atoms_over_3.6_angstrom_from_the_semiconductors": 16, "structure_from_the_learned_potential": {"lattice_angstrom": [[0.0, 5.38, 0.0], [-4.659, -2.69, 0.0], [1.559, -0.897, 36.124]], "species": ["Nb", "Zn", "Zn", "Zn", "Zn", "Zn", "Zn", "N", "N", "N", "Al", "Al", "Al", "N", "N", "N", "Al", "Al", "Al", "N", "N", "N", "Al", "Al", "Al", "N", "N", "N", "Al", "Al", "Al", "N", "N", "N", "Al", "Al", "Al", "N", "N", "N", "Al", "Al", "Al", "N", "N", "N", "Al", "Al", "Al", "N", "N", "N", "Al", "Al", "Al", "N", "N", "N", "Al", "Al", "Al", "Nb", "Zn", "Zn", "Zn", "Zn", "Zn", "Zn", "Nb", "Zn", "Zn", "Zn", "Nb", "Zn", "Zn", "Zn", "Nb"], "cartesian_positions_angstrom": [[-0.004, 3.579, -14.382], [-4.66, -1.782, -14.362], [-2.316, -0.465, -14.358], [-2.35, 2.224, -14.357], [-0.011, 5.103, -12.172], [-3.34, 0.136, -12.169], [-1.322, 2.811, -12.171], [-3.103, -0.004, -10.246], [-1.556, 2.684, -10.246], [-4.661, -2.69, -10.248], [-3.102, 1.794, -9.66], [-4.659, -0.906, -9.66], [-1.559, -0.897, -9.66], [-3.105, 1.793, -7.772], [-4.658, -0.9, -7.772], [-1.554, 4.482, -7.772], [-1.552, 2.689, -7.169], [-3.107, -0.001, -7.169], [-4.659, 2.688, -7.169], [-3.106, -0.001, -5.276], [0.0, -0.002, -5.275], [-1.553, 2.689, -5.276], [-0.0, 1.792, -4.678], [-1.553, 4.482, -4.678], [-3.106, 1.792, -4.678], [0.0, 1.793, -2.781], [-1.553, 4.483, -2.781], [-3.106, 1.793, -2.781], [-3.106, 0.0, -2.193], [0.0, 0.0, -2.193], [-1.553, 2.69, -2.193], [-3.106, 0.0, -0.294], [0.0, 0.0, -0.294], [-1.553, 2.69, -0.294], [0.0, 1.793, 0.294], [-1.553, 4.483, 0.294], [-3.106, 1.793, 0.294], [0.0, 1.793, 2.193], [-1.553, 4.483, 2.193], [-3.106, 1.793, 2.193], [-3.106, 0.0, 2.781], [0.0, 0.0, 2.781], [-1.553, 2.69, 2.781], [-3.106, 0.0, 4.692], [-0.0, 0.0, 4.695], [-1.553, 2.69, 4.685], [-0.003, 1.797, 5.262], [-1.554, 4.479, 5.262], [-3.102, 1.795, 5.262], [-3.095, 1.798, 7.178], [-1.555, 4.474, 7.179], [-0.008, 1.802, 7.178], [0.0, 0.002, 7.724], [-3.106, 0.002, 7.734], [-1.552, 2.691, 7.757], [-0.002, 0.002, 9.617], [-3.107, 0.003, 9.644], [-1.554, 2.691, 9.746], [-4.643, -0.916, 10.249], [-1.544, -0.871, 10.249], [-3.135, 1.794, 10.251], [-1.546, 2.68, 12.582], [-3.876, -1.35, 12.657], [-1.546, -0.016, 12.661], [-3.87, 1.334, 12.661], [-0.767, 4.019, 14.894], [-3.092, 2.68, 14.896], [-0.771, 1.334, 14.896], [-3.098, -0.012, 14.951], [-2.319, 1.338, 17.193], [-2.32, 4.016, 17.194], [-4.654, -0.012, 17.195], [-4.653, 2.678, 17.173], [-3.881, -1.362, 19.458], [-3.88, 1.341, 19.459], [-1.537, -0.011, 19.461], [-1.547, 2.679, 19.471]]}, "structure_relaxed_in_r2scan": {"lattice_angstrom": [[0.0, 5.38, 0.0], [-4.659, -2.69, 0.0], [1.569, -0.883, 36.125]], "species": ["Nb", "Zn", "Zn", "Zn", "Zn", "Zn", "Zn", "N", "N", "N", "Al", "Al", "Al", "N", "N", "N", "Al", "Al", "Al", "N", "N", "N", "Al", "Al", "Al", "N", "N", "N", "Al", "Al", "Al", "N", "N", "N", "Al", "Al", "Al", "N", "N", "N", "Al", "Al", "Al", "N", "N", "N", "Al", "Al", "Al", "N", "N", "N", "Al", "Al", "Al", "N", "N", "N", "Al", "Al", "Al", "Nb", "Zn", "Zn", "Zn", "Zn", "Zn", "Zn", "Nb", "Zn", "Zn", "Zn", "Nb", "Zn", "Zn", "Zn", "Nb"], "cartesian_positions_angstrom": [[-0.003, 3.584, -14.364], [-4.665, -1.772, -14.333], [-2.307, -0.458, -14.336], [-2.356, 2.225, -14.326], [-0.022, 5.111, -12.162], [-3.333, 0.152, -12.162], [-1.31, 2.809, -12.16], [-3.103, 0.001, -10.229], [-1.553, 2.687, -10.227], [-4.661, -2.688, -10.228], [-3.101, 1.797, -9.661], [-4.657, -0.903, -9.661], [-1.558, -0.895, -9.661], [-3.105, 1.793, -7.756], [-4.658, -0.897, -7.756], [-1.554, 4.483, -7.756], [-1.553, 2.69, -7.172], [-3.106, 0.0, -7.172], [-4.659, 2.689, -7.172], [-3.106, 0.0, -5.268], [-0.0, -0.0, -5.269], [-1.552, 2.69, -5.269], [0.0, 1.793, -4.683], [-1.553, 4.483, -4.683], [-3.106, 1.794, -4.683], [0.0, 1.793, -2.781], [-1.553, 4.483, -2.781], [-3.106, 1.793, -2.781], [-3.106, 0.0, -2.193], [0.0, 0.0, -2.193], [-1.553, 2.69, -2.193], [-3.106, 0.0, -0.294], [0.0, 0.0, -0.294], [-1.553, 2.69, -0.294], [0.0, 1.793, 0.294], [-1.553, 4.483, 0.294], [-3.106, 1.793, 0.294], [0.0, 1.793, 2.193], [-1.553, 4.483, 2.193], [-3.106, 1.793, 2.193], [-3.106, 0.0, 2.781], [0.0, 0.0, 2.781], [-1.553, 2.69, 2.781], [-3.106, -0.001, 4.685], [-0.0, -0.001, 4.688], [-1.553, 2.689, 4.676], [-0.004, 1.796, 5.268], [-1.554, 4.476, 5.268], [-3.1, 1.794, 5.268], [-3.094, 1.796, 7.172], [-1.555, 4.469, 7.172], [-0.01, 1.8, 7.172], [0.0, -0.002, 7.737], [-3.106, -0.002, 7.749], [-1.553, 2.688, 7.787], [0.001, -0.003, 9.609], [-3.106, -0.003, 9.634], [-1.553, 2.688, 9.754], [-4.633, -0.926, 10.269], [-1.544, -0.862, 10.268], [-3.141, 1.78, 10.27], [-1.551, 2.686, 12.578], [-3.89, -1.351, 12.67], [-1.55, -0.009, 12.666], [-3.874, 1.344, 12.669], [-0.77, 4.036, 14.892], [-3.099, 2.683, 14.9], [-0.772, 1.342, 14.9], [-3.101, -0.007, 14.979], [-2.319, 1.344, 17.216], [-2.316, 4.023, 17.211], [-4.656, -0.004, 17.214], [-4.65, 2.684, 17.188], [-3.876, -1.349, 19.482], [-3.874, 1.351, 19.479], [-1.538, 0.003, 19.477], [-1.543, 2.693, 19.486]]}}, {"contact_face": "(100)", "contact_strains_percent": [1.3, -2.5], "area_angstrom2": 75.2, "formula": "Al81N81Nb19Zn60", "electron_barrier_eV": 2.04, "hole_barrier_eV": 3.57, "interface_energy_J_per_m2": 2.21, "rough_electron_barrier_at_the_opposite_face_eV": 3.78, "k_mesh": [6, 2, 1], "largest_force_eV_per_angstrom": 0.075, "relaxation_settled": true, "thickest_mixed_layer_angstrom": 0.0, "contact_atoms": 79, "contact_atoms_over_3.6_angstrom_from_the_semiconductors": 60, "structure_from_the_learned_potential": {"lattice_angstrom": [[0.0, 5.38, 0.0], [-13.977, -2.69, 0.0], [4.373, 1.384, 38.547]], "species": ["Nb", "Nb", "Nb", "Nb", "Nb", "Zn", "Zn", "Zn", "Zn", "Zn", "Zn", "Zn", "Zn", "Zn", "Zn", "Zn", "Zn", "Zn", "Zn", "N", "N", "N", "N", "N", "N", "N", "N", "N", "Al", "Al", "Al", "Al", "Al", "Al", "Al", "Al", "Al", "N", "N", "N", "N", "N", "N", "N", "N", "N", "Al", "Al", "Al", "Al", "Al", "Al", "Al", "Al", "Al", "N", "N", "N", "N", "N", "N", "N", "N", "N", "Al", "Al", "Al", "Al", "Al", "Al", "Al", "Al", "Al", "N", "N", "N", "N", "N", "N", "N", "N", "N", "Al", "Al", "Al", "Al", "Al", "Al", "Al", "Al", "Al", "N", "N", "N", "N", "N", "N", "N", "N", "N", "Al", "Al", "Al", "Al", "Al", "Al", "Al", "Al", "Al", "N", "N", "N", "N", "N", "N", "N", "N", "N", "Al", "Al", "Al", "Al", "Al", "Al", "Al", "Al", "Al", "N", "N", "N", "N", "N", "N", "N", "N", "N", "Al", "Al", "Al", "Al", "Al", "Al", "Al", "Al", "Al", "N", "N", "N", "N", "N", "N", "N", "N", "N", "Al", "Al", "Al", "Al", "Al", "Al", "Al", "Al", "Al", "N", "N", "N", "N", "N", "N", "N", "N", "N", "Al", "Al", "Al", "Al", "Al", "Al", "Al", "Al", "Al", "Zn", "Zn", "Zn", "Nb", "Nb", "Nb", "Nb", "Zn", "Zn", "Zn", "Zn", "Zn", "Zn", "Zn", "Zn", "Zn", "Zn", "Zn", "Zn", "Zn", "Nb", "Nb", "Nb", "Nb", "Nb", "Zn", "Zn", "Zn", "Zn", "Zn", "Zn", "Zn", "Zn", "Zn", "Zn", "Zn", "Zn", "Zn", "Zn", "Zn", "Nb", "Nb", "Nb", "Nb", "Nb", "Zn", "Zn", "Zn", "Zn", "Zn", "Zn", "Zn", "Zn", "Zn", "Zn", "Zn", "Zn", "Zn", "Zn", "Zn"], "cartesian_positions_angstrom": [[-3.425, 3.944, -14.354], [-9.052, -1.447, -14.358], [-11.871, 1.424, -14.351], [-0.608, 1.417, -14.349], [-6.238, 1.483, -14.347], [-0.66, 4.098, -14.283], [-11.811, -1.274, -14.281], [-3.424, 1.268, -14.233], [-9.048, 1.257, -14.229], [-6.237, 4.159, -14.223], [-7.703, 2.711, -12.249], [-4.749, 2.712, -12.246], [-10.686, 2.663, -12.244], [-1.769, 2.675, -12.243], [-13.694, -2.608, -12.21], [-12.697, 0.1, -12.198], [-3.052, -0.24, -12.111], [-9.367, -0.262, -12.104], [-6.208, 0.296, -12.076], [-1.573, 2.692, -10.266], [-10.853, 2.69, -10.263], [-13.953, 2.673, -10.258], [-7.757, 2.687, -10.252], [-4.67, 2.687, -10.25], [-12.447, -0.017, -10.254], [-3.095, 0.006, -10.204], [-9.328, 0.004, -10.202], [-6.211, -0.007, -10.184], [-0.022, 1.782, -9.682], [-12.404, 1.782, -9.678], [-1.53, 4.476, -9.669], [-3.116, 1.8, -9.665], [-9.309, 1.799, -9.666], [-10.893, -0.905, -9.667], [-4.654, 4.472, -9.648], [-7.768, -0.908, -9.647], [-6.213, 1.804, -9.64], [-0.009, 1.788, -7.78], [-12.416, 1.789, -7.778], [-1.544, 4.48, -7.773], [-10.88, -0.9, -7.772], [-3.109, 1.796, -7.768], [-9.315, 1.795, -7.768], [-4.656, 4.479, -7.757], [-7.767, -0.901, -7.756], [-6.213, 1.797, -7.751], [-12.431, -0.003, -7.18], [-13.97, 2.687, -7.18], [-3.1, -0.0, -7.178], [-9.324, -0.001, -7.178], [-1.554, 2.688, -7.175], [-10.87, 2.687, -7.174], [-6.212, -0.002, -7.169], [-4.658, 2.689, -7.161], [-7.767, 2.689, -7.16], [-12.426, -0.002, -5.279], [-9.321, -0.001, -5.276], [-10.872, 2.688, -5.275], [-6.212, -0.002, -5.271], [-7.766, 2.688, -5.266], [-3.103, -0.001, -5.276], [-4.657, 2.688, -5.267], [0.002, -0.001, -5.279], [-1.552, 2.689, -5.276], [-0.001, 1.792, -4.682], [-10.873, -0.898, -4.683], [-12.424, 1.791, -4.682], [-7.767, -0.897, -4.681], [-9.32, 1.791, -4.68], [-4.657, 4.483, -4.681], [-6.212, 1.792, -4.679], [-1.551, 4.482, -4.683], [-3.104, 1.791, -4.68], [0.0, 1.793, -2.781], [-10.871, -0.897, -2.781], [-12.424, 1.793, -2.781], [-7.765, -0.897, -2.781], [-9.318, 1.793, -2.781], [-4.659, 4.483, -2.781], [-6.212, 1.793, -2.781], [-1.553, 4.483, -2.781], [-3.106, 1.793, -2.781], [-12.424, 0.0, -2.193], [-9.318, 0.0, -2.193], [-10.871, 2.69, -2.193], [-6.212, 0.0, -2.193], [-7.765, 2.69, -2.193], [-3.106, 0.0, -2.193], [-4.659, 2.69, -2.193], [0.0, 0.0, -2.193], [-1.553, 2.69, -2.193], [-12.424, 0.0, -0.294], [-9.318, 0.0, -0.294], [-10.871, 2.69, -0.294], [-6.212, 0.0, -0.294], [-7.765, 2.69, -0.294], [-3.106, 0.0, -0.294], [-4.659, 2.69, -0.294], [0.0, 0.0, -0.294], [-1.553, 2.69, -0.294], [0.0, 1.793, 0.294], [-10.871, -0.897, 0.294], [-12.424, 1.793, 0.294], [-7.765, -0.897, 0.294], [-9.318, 1.793, 0.294], [-4.659, 4.483, 0.294], [-6.212, 1.793, 0.294], [-1.553, 4.483, 0.294], [-3.106, 1.793, 0.294], [0.0, 1.793, 2.193], [-10.871, -0.897, 2.193], [-12.424, 1.793, 2.193], [-7.765, -0.897, 2.193], [-9.318, 1.793, 2.193], [-4.659, 4.483, 2.193], [-6.212, 1.793, 2.193], [-1.553, 4.483, 2.193], [-3.106, 1.793, 2.193], [-12.424, 0.0, 2.781], [-9.318, 0.0, 2.781], [-10.871, 2.69, 2.781], [-6.212, 0.0, 2.781], [-7.765, 2.69, 2.781], [-3.106, 0.0, 2.781], [-4.659, 2.69, 2.781], [0.0, 0.0, 2.781], [-1.553, 2.69, 2.781], [-12.43, -0.004, 4.691], [-9.31, 0.0, 4.684], [-10.865, 2.686, 4.691], [-6.215, 0.001, 4.7], [-7.761, 2.695, 4.692], [-3.103, 0.001, 4.7], [-4.659, 2.69, 4.696], [-0.008, 0.0, 4.684], [-1.557, 2.695, 4.692], [-0.015, 1.788, 5.257], [-10.863, -0.892, 5.239], [-12.432, 1.798, 5.239], [-7.767, -0.898, 5.275], [-9.304, 1.789, 5.257], [-4.659, 4.485, 5.264], [-6.214, 1.796, 5.267], [-1.551, 4.482, 5.275], [-3.104, 1.797, 5.267], [-10.862, -0.888, 7.141], [-12.432, 1.802, 7.141], [-4.658, -0.89, 7.178], [-3.098, 1.802, 7.188], [-0.025, 1.782, 7.178], [-9.292, 1.783, 7.179], [-6.219, 1.802, 7.188], [-1.539, 4.481, 7.215], [-7.778, -0.899, 7.214], [-12.432, -0.001, 7.661], [-10.863, 2.688, 7.662], [-4.659, 2.694, 7.731], [-3.105, 0.006, 7.743], [-6.212, 0.006, 7.743], [-13.957, 2.692, 7.761], [-9.337, 0.002, 7.761], [-1.557, 2.691, 7.775], [-7.761, 2.691, 7.775], [-12.444, -0.016, 9.534], [-10.854, 2.674, 9.536], [-4.661, 2.686, 9.641], [-3.103, 0.01, 9.652], [-6.219, 0.01, 9.652], [-9.379, -0.0, 9.743], [-13.918, 2.689, 9.743], [-1.556, 2.7, 9.762], [-7.764, 2.7, 9.762], [-10.977, -0.964, 10.188], [-12.322, 1.724, 10.189], [-4.661, -0.893, 10.248], [-13.94, -0.87, 10.268], [-9.359, 1.821, 10.271], [-7.781, -0.852, 10.29], [-1.541, 4.529, 10.293], [-6.187, 1.781, 10.294], [-3.135, 1.783, 10.294], [-4.654, 2.709, 12.471], [-12.847, 0.137, 12.453], [-10.439, 2.823, 12.458], [-1.667, 2.759, 12.484], [-7.645, 2.76, 12.485], [-13.333, 2.81, 12.475], [-9.966, 0.118, 12.477], [-2.072, 0.086, 12.622], [-7.249, 0.089, 12.622], [-4.66, -0.014, 12.808], [-11.663, -1.237, 14.374], [-11.629, 1.456, 14.376], [-6.104, 4.025, 14.468], [-3.204, 4.027, 14.47], [-3.239, 1.435, 14.475], [-6.069, 1.436, 14.475], [-8.87, -1.309, 14.494], [-0.441, 4.069, 14.494], [-8.836, 1.408, 14.504], [-0.476, 1.408, 14.506], [-10.271, 0.07, 16.391], [-7.463, 2.742, 16.44], [-1.851, 2.741, 16.444], [-13.027, 2.758, 16.394], [-4.656, 0.036, 16.402], [-10.261, 2.759, 16.403], [-7.455, 0.052, 16.427], [-1.858, 0.051, 16.433], [-13.032, 0.069, 16.406], [-4.655, 2.73, 16.388], [-11.646, 1.412, 18.366], [-8.865, -1.278, 18.364], [-3.261, 4.086, 18.376], [-0.446, 1.401, 18.373], [-6.044, 1.394, 18.367], [-8.866, 1.401, 18.365], [-6.047, 4.086, 18.37], [-0.448, 4.095, 18.376], [-11.647, -1.282, 18.364], [-3.263, 1.388, 18.372], [-10.254, 0.061, 20.322], [-7.458, 2.745, 20.312], [-1.862, 2.728, 20.328], [-13.038, 2.758, 20.337], [-4.661, 0.059, 20.334], [-10.249, 2.753, 20.321], [-7.456, 0.057, 20.318], [-1.859, 0.048, 20.331], [-13.043, 0.061, 20.328], [-4.658, 2.742, 20.326], [-11.629, 1.382, 22.26], [-8.854, -1.247, 22.262], [-3.26, 4.091, 22.244], [-0.461, 1.41, 22.32], [-6.058, 1.392, 22.3], [-8.844, 1.438, 22.265], [-6.071, 4.064, 22.251], [-0.461, 4.093, 22.247], [-11.64, -1.299, 22.304], [-3.261, 1.4, 22.32]]}, "structure_relaxed_in_r2scan": {"lattice_angstrom": [[0.0, 5.38, 0.0], [-13.977, -2.69, 0.0], [4.398, 1.388, 38.618]], "species": ["Nb", "Nb", "Nb", "Nb", "Nb", "Zn", "Zn", "Zn", "Zn", "Zn", "Zn", "Zn", "Zn", "Zn", "Zn", "Zn", "Zn", "Zn", "Zn", "N", "N", "N", "N", "N", "N", "N", "N", "N", "Al", "Al", "Al", "Al", "Al", "Al", "Al", "Al", "Al", "N", "N", "N", "N", "N", "N", "N", "N", "N", "Al", "Al", "Al", "Al", "Al", "Al", "Al", "Al", "Al", "N", "N", "N", "N", "N", "N", "N", "N", "N", "Al", "Al", "Al", "Al", "Al", "Al", "Al", "Al", "Al", "N", "N", "N", "N", "N", "N", "N", "N", "N", "Al", "Al", "Al", "Al", "Al", "Al", "Al", "Al", "Al", "N", "N", "N", "N", "N", "N", "N", "N", "N", "Al", "Al", "Al", "Al", "Al", "Al", "Al", "Al", "Al", "N", "N", "N", "N", "N", "N", "N", "N", "N", "Al", "Al", "Al", "Al", "Al", "Al", "Al", "Al", "Al", "N", "N", "N", "N", "N", "N", "N", "N", "N", "Al", "Al", "Al", "Al", "Al", "Al", "Al", "Al", "Al", "N", "N", "N", "N", "N", "N", "N", "N", "N", "Al", "Al", "Al", "Al", "Al", "Al", "Al", "Al", "Al", "N", "N", "N", "N", "N", "N", "N", "N", "N", "Al", "Al", "Al", "Al", "Al", "Al", "Al", "Al", "Al", "Zn", "Zn", "Zn", "Nb", "Nb", "Nb", "Nb", "Zn", "Zn", "Zn", "Zn", "Zn", "Zn", "Zn", "Zn", "Zn", "Zn", "Zn", "Zn", "Zn", "Nb", "Nb", "Nb", "Nb", "Nb", "Zn", "Zn", "Zn", "Zn", "Zn", "Zn", "Zn", "Zn", "Zn", "Zn", "Zn", "Zn", "Zn", "Zn", "Zn", "Nb", "Nb", "Nb", "Nb", "Nb", "Zn", "Zn", "Zn", "Zn", "Zn", "Zn", "Zn", "Zn", "Zn", "Zn", "Zn", "Zn", "Zn", "Zn", "Zn"], "cartesian_positions_angstrom": [[-3.441, 3.886, -14.36], [-9.08, -1.523, -14.36], [-11.881, 1.452, -14.363], [-0.653, 1.407, -14.375], [-6.255, 1.547, -14.354], [-0.674, 4.089, -14.293], [-11.853, -1.253, -14.279], [-3.448, 1.224, -14.248], [-9.07, 1.2, -14.23], [-6.262, 4.202, -14.235], [-7.716, 2.712, -12.206], [-4.751, 2.736, -12.208], [-10.733, 2.602, -12.2], [-1.77, 2.664, -12.214], [-13.68, -2.611, -12.21], [-12.583, 0.181, -12.166], [-3.052, -0.248, -12.116], [-9.355, -0.3, -12.096], [-6.208, 0.313, -12.082], [-1.569, 2.697, -10.251], [-10.851, 2.694, -10.229], [-13.952, 2.679, -10.253], [-7.757, 2.692, -10.223], [-4.668, 2.692, -10.226], [-12.436, -0.013, -10.224], [-3.095, 0.012, -10.203], [-9.322, 0.007, -10.193], [-6.21, -0.002, -10.183], [-0.015, 1.786, -9.687], [-12.406, 1.789, -9.667], [-1.531, 4.485, -9.673], [-3.113, 1.804, -9.662], [-9.307, 1.801, -9.654], [-10.884, -0.901, -9.655], [-4.652, 4.48, -9.649], [-7.764, -0.902, -9.643], [-6.211, 1.806, -9.634], [-0.007, 1.79, -7.769], [-12.418, 1.792, -7.757], [-1.544, 4.483, -7.762], [-10.875, -0.898, -7.749], [-3.107, 1.797, -7.753], [-9.314, 1.795, -7.746], [-4.654, 4.483, -7.744], [-7.764, -0.898, -7.74], [-6.21, 1.797, -7.734], [-12.43, -0.002, -7.179], [-13.972, 2.691, -7.179], [-3.098, 0.002, -7.177], [-9.321, 0.0, -7.17], [-1.552, 2.69, -7.177], [-10.869, 2.689, -7.171], [-6.209, -0.0, -7.166], [-4.655, 2.692, -7.163], [-7.765, 2.69, -7.16], [-12.426, -0.0, -5.27], [-9.319, -0.0, -5.264], [-10.871, 2.689, -5.265], [-6.21, -0.0, -5.261], [-7.765, 2.69, -5.258], [-3.102, 0.0, -5.269], [-4.656, 2.69, -5.26], [0.002, 0.001, -5.27], [-1.551, 2.691, -5.27], [-0.0, 1.793, -4.687], [-10.873, -0.896, -4.687], [-12.424, 1.792, -4.688], [-7.765, -0.896, -4.684], [-9.319, 1.793, -4.684], [-4.656, 4.484, -4.686], [-6.211, 1.793, -4.684], [-1.551, 4.483, -4.688], [-3.103, 1.793, -4.686], [0.0, 1.793, -2.781], [-10.871, -0.897, -2.781], [-12.424, 1.793, -2.781], [-7.765, -0.897, -2.781], [-9.318, 1.793, -2.781], [-4.659, 4.483, -2.781], [-6.212, 1.793, -2.781], [-1.553, 4.483, -2.781], [-3.106, 1.793, -2.781], [-12.424, 0.0, -2.193], [-9.318, 0.0, -2.193], [-10.871, 2.69, -2.193], [-6.212, 0.0, -2.193], [-7.765, 2.69, -2.193], [-3.106, 0.0, -2.193], [-4.659, 2.69, -2.193], [0.0, 0.0, -2.193], [-1.553, 2.69, -2.193], [-12.424, 0.0, -0.294], [-9.318, 0.0, -0.294], [-10.871, 2.69, -0.294], [-6.212, 0.0, -0.294], [-7.765, 2.69, -0.294], [-3.106, 0.0, -0.294], [-4.659, 2.69, -0.294], [0.0, 0.0, -0.294], [-1.553, 2.69, -0.294], [0.0, 1.793, 0.294], [-10.871, -0.897, 0.294], [-12.424, 1.793, 0.294], [-7.765, -0.897, 0.294], [-9.318, 1.793, 0.294], [-4.659, 4.483, 0.294], [-6.212, 1.793, 0.294], [-1.553, 4.483, 0.294], [-3.106, 1.793, 0.294], [0.0, 1.793, 2.193], [-10.871, -0.897, 2.193], [-12.424, 1.793, 2.193], [-7.765, -0.897, 2.193], [-9.318, 1.793, 2.193], [-4.659, 4.483, 2.193], [-6.212, 1.793, 2.193], [-1.553, 4.483, 2.193], [-3.106, 1.793, 2.193], [-12.424, 0.0, 2.781], [-9.318, 0.0, 2.781], [-10.871, 2.69, 2.781], [-6.212, 0.0, 2.781], [-7.765, 2.69, 2.781], [-3.106, 0.0, 2.781], [-4.659, 2.69, 2.781], [0.0, 0.0, 2.781], [-1.553, 2.69, 2.781], [-12.431, -0.004, 4.688], [-9.31, 0.001, 4.682], [-10.863, 2.685, 4.688], [-6.216, 0.003, 4.696], [-7.762, 2.697, 4.688], [-3.101, 0.003, 4.696], [-4.658, 2.691, 4.692], [-0.007, 0.001, 4.682], [-1.555, 2.697, 4.688], [-0.015, 1.789, 5.263], [-10.863, -0.892, 5.242], [-12.431, 1.797, 5.242], [-7.767, -0.896, 5.282], [-9.302, 1.789, 5.263], [-4.658, 4.488, 5.264], [-6.215, 1.799, 5.269], [-1.55, 4.483, 5.282], [-3.102, 1.799, 5.27], [-10.863, -0.89, 7.135], [-12.43, 1.799, 7.135], [-4.658, -0.884, 7.167], [-3.097, 1.806, 7.178], [-0.027, 1.784, 7.175], [-9.29, 1.784, 7.174], [-6.22, 1.806, 7.178], [-1.538, 4.484, 7.21], [-7.778, -0.896, 7.21], [-12.432, -0.004, 7.674], [-10.861, 2.686, 7.674], [-4.658, 2.699, 7.738], [-3.106, 0.012, 7.754], [-6.21, 0.012, 7.754], [-13.953, 2.691, 7.778], [-9.34, 0.002, 7.778], [-1.558, 2.694, 7.796], [-7.759, 2.695, 7.795], [-12.441, -0.027, 9.532], [-10.851, 2.664, 9.532], [-4.658, 2.697, 9.626], [-3.107, 0.017, 9.645], [-6.208, 0.017, 9.645], [-9.382, 0.002, 9.73], [-13.909, 2.691, 9.731], [-1.555, 2.711, 9.758], [-7.761, 2.712, 9.757], [-10.982, -0.985, 10.208], [-12.309, 1.704, 10.208], [-4.658, -0.897, 10.259], [-13.946, -0.864, 10.268], [-9.346, 1.826, 10.267], [-7.779, -0.834, 10.288], [-1.536, 4.546, 10.288], [-6.175, 1.79, 10.302], [-3.142, 1.79, 10.301], [-4.658, 2.67, 12.5], [-12.899, 0.107, 12.505], [-10.398, 2.801, 12.503], [-1.705, 2.752, 12.474], [-7.612, 2.75, 12.474], [-13.356, 2.778, 12.467], [-9.943, 0.093, 12.468], [-2.095, 0.075, 12.621], [-7.224, 0.075, 12.619], [-4.658, -0.091, 12.844], [-11.661, -1.263, 14.404], [-11.637, 1.428, 14.402], [-6.109, 4.02, 14.516], [-3.207, 4.019, 14.518], [-3.24, 1.43, 14.501], [-6.076, 1.43, 14.497], [-8.843, -1.287, 14.509], [-0.476, 4.091, 14.513], [-8.847, 1.423, 14.516], [-0.472, 1.423, 14.516], [-10.263, 0.062, 16.422], [-7.472, 2.741, 16.487], [-1.846, 2.74, 16.491], [-13.034, 2.75, 16.426], [-4.659, 0.038, 16.428], [-10.269, 2.753, 16.423], [-7.461, 0.051, 16.465], [-1.858, 0.05, 16.466], [-13.028, 0.062, 16.427], [-4.659, 2.73, 16.43], [-11.643, 1.407, 18.398], [-8.879, -1.289, 18.406], [-3.267, 4.086, 18.412], [-0.451, 1.389, 18.41], [-6.041, 1.397, 18.4], [-8.868, 1.392, 18.407], [-6.052, 4.091, 18.406], [-0.444, 4.089, 18.417], [-11.652, -1.282, 18.396], [-3.272, 1.392, 18.403], [-10.256, 0.052, 20.367], [-7.452, 2.732, 20.344], [-1.865, 2.71, 20.358], [-13.039, 2.763, 20.37], [-4.66, 0.077, 20.374], [-10.247, 2.746, 20.369], [-7.458, 0.05, 20.363], [-1.861, 0.039, 20.374], [-13.047, 0.061, 20.376], [-4.661, 2.751, 20.38], [-11.645, 1.37, 22.282], [-8.848, -1.253, 22.294], [-3.261, 4.086, 22.266], [-0.462, 1.405, 22.364], [-6.062, 1.383, 22.35], [-8.852, 1.436, 22.306], [-6.064, 4.063, 22.272], [-0.466, 4.095, 22.268], [-11.64, -1.314, 22.338], [-3.264, 1.401, 22.371]]}}], "notes_on_the_results": {"notes": ["the search could add or remove atoms at the chemical potentials given, as if from a reservoir, and the interface energy includes what that gained; had the two crystals been their only source, with pure elements left over, the same cells would give 2.02 J/m², or less if those elements reacted in turn"]}, "run_times": ["structure search with the learned potential PET-MAD, 3 runs (77 to 241 atoms): 455 to 1,532 s each on 16 vCPUs (AMD EPYC).", "r²SCAN relaxation in our DFT code, 2 runs (77 to 241 atoms): 294 to 1,132 s each on 16 vCPUs (AMD EPYC, Intel Xeon).", "r²SCAN single point in our DFT code (77 atoms): 184 s on 16 vCPUs (Intel Xeon).", "r²SCAN single point in our DFT code (241 atoms): 290 s on 16 vCPUs (Intel Xeon)."]}